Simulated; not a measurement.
{"formula": "PuSbO5", "space_group": "C2/c", "property": "effective masses", "method": {"name": "r²SCAN without spin–orbit coupling or phonons, as the bare bands' conductivity masses, averaged over each edge's carriers at 300 K", "program": "The DFT code and BoltzTraP2 26.3.1"}, "notes": ["A carrier's mass is the harmonic mean over directions.", "The distance to the next band is the least at one k-point, among the states within 0.1 eV of the edge.", "The masses are averaged over magnetic domains.", "The moments are held in their order, which a real crystal may have lost at 300 K. Another order, even of nearly the same energy, can halve or double a heavy mass.", "Values are capped at 50 mₑ. A heavier mass is only rough, and the interpolation's noise can make it far too light.", "In reality an actinide's 5f bands are much changed by spin–orbit coupling and by correlation, which are left out, so the figures for any edge that is made of them are only a rough guide.", "The remaining notes are on the crystal's structure and ground state.", "A partly filled 5f shell has several states in r²SCAN, and a calculation can end in one that is up to 0.1 eV per atom above the lowest, with another gap and another ranking of the magnetic orders.", "r²SCAN puts the filled 5f levels of plutonium too high and the empty ones too low, so the real gap may be much wider than r²SCAN's, as it was by 1.5 to 2 eV in our tests of three dioxides.", "With spin–orbit coupling a gap in r²SCAN is usually too narrow, so it needn't be nearer the real one than the gap without.", "r²SCAN can choose the wrong magnetic order, or give one to a crystal that really has none."], "caution": "Some of these results are doubtful; see the notes after them.", "structure": {"cell": {"a": 8.739, "b": 6.451, "c": 7.606, "beta": 115.38}, "sites": [["Pu", "4e", 0, 0.4641, 0.25], ["Sb", "4a", 0, 0, 0], ["O", "4e", 0, 0.0805, 0.25], ["O", "8f", 0.0129, 0.2959, 0.9744], ["O", "8f", 0.2437, 0.471, 0.3688]], "relaxed_in": "r²SCAN", "starting_structure": "a guess, made by putting other elements into another crystal's structure, and relaxing or resizing it with learned potentials"}, "values": {"electron_mass_mₑ": 5.1, "electron_masses_by_direction_mₑ": {"at 18° from the normal to the bc plane": 2.6, "along b": 9.0, "at 18° from c": 10}, "electron_density_of_states_mass_mₑ": 5.4, "effective_density_of_conduction_states_at_300_K_per_cm3": 3.1e+20, "distance_to_the_next_conduction_band_of_its_spin_eV": 0.0, "hole_mass_mₑ": "over 50", "hole_masses_by_direction_mₑ": {"at 4° from the normal to the ab plane": 43, "across that direction": "over 50"}, "hole_density_of_states_mass_mₑ": 22, "effective_density_of_valence_states_at_300_K_per_cm3": 2.5e+21, "distance_to_the_next_valence_band_of_its_spin_eV": 0.12}, "ground_state": {"method": "r²SCAN", "program": "dft", "energy_above_hull_meV_per_atom": 0, "magnetic_order": "antiferromagnetic"}, "notes_on_the_results": {"notes": ["Holes: 43.3 mₑ at 4° from the normal to the ab plane and 140 across that direction, with a harmonic mean of 81. Their density-of-states mass, with all bands and valleys, is 21.7 mₑ. At the edge's own wavevector, the next band of its spin lies 0.19 eV lower. Among the states within 0.1 eV of the edge, that vertical distance falls to about 0.12 eV.", "The gap of these bands, 1.35 eV, is well under HSE06's, 3.13, so their edges may be other states than the real ones, or have other shapes.", "The magnetic cell is twice as large as the crystal's primitive cell. That folds the bands, so the next band can be the same one, brought from another wavevector.", "The remaining notes are on the crystal's structure and ground state.", "The ground state's moments on plutonium are the spins alone, without the orbital moments that spin–orbit coupling brings. The real moments on plutonium, and their order, may be quite different, or they may vanish."], "on_the_method": {"known_error": "We have no test on magnets or on bands as narrow as its electrons' and holes', whose masses depend strongly on the functional, and whose real carriers often hop as small polarons."}}, "run_times": {"this_property": ["r²SCAN single point with band energies, 6 runs (28 atoms, 150 k-points, spin-polarised): from 4.5 min (bands at 82 k-points) to 7.1 min (bands at 320 k-points) on 16 vCPUs (AMD EPYC), summing to 34 min.", "BoltzTraP2, band interpolation and Boltzmann transport (28 atoms, 24 bands, 504 irreducible k-points): 11 s on 4 vCPUs (Intel Xeon).", "Together these used 9.1 vCPU-hours."]}}